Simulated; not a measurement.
{"formula": "Pt5AgGe", "space_group": "P4/mmm", "property": "plasma frequency and Fermi velocity", "method": {"name": "r²SCAN", "program": "The DFT code and BoltzTraP2 26.3.1", "known_error": "In our tests on 28 metals, its plasma frequencies missed the measured ones by 13% in the median and were mostly too high, most of all in the magnets Fe and FeSn, at 1.7 and 2.6 times the measured."}, "notes": ["BoltzTraP2 interpolated the bands from 1105 irreducible k-points. The sums over the Fermi surface are at 300 K, without spin–orbit coupling. The plasma frequency is Drude's, unscreened. All electrons are taken to have one mean free path λ, which isn't calculated. Correlations that make electrons heavier are left out."], "structure": {"cell": {"a": 3.931, "c": 7.296}, "sites": [["Pt", "1a", 0, 0, 0], ["Pt", "4i", 0, 0.5, 0.2841], ["Ag", "1c", 0.5, 0.5, 0], ["Ge", "1b", 0, 0, 0.5]], "relaxed_in": "r²SCAN", "starting_structure": "a calculated one from the Alexandria database"}, "values": {"plasma_frequency_eV": 5.67, "rms_fermi_velocity_1e5_m_per_s": 5.41, "resistivity_times_mean_free_path_1e-16_ohm_m2": 9.56, "lowest_plasma_frequency_eV": 5.21, "highest_plasma_frequency_eV": 5.88, "resistivity_times_mean_free_path_along_best_axis_1e-16_ohm_m2": 9.23, "resistivity_times_mean_free_path_along_worst_axis_1e-16_ohm_m2": 10.3}, "ground_state": {"method": "r²SCAN", "program": "dft", "energy_above_hull_meV_per_atom": 46, "magnetic_order": "none"}, "notes_on_the_results": {"notes": ["The plasma frequency is 5.88 eV in the ab plane and 5.21 along c, with a root mean square of 5.67. On their own k-mesh, these sums have 0.68 states per eV and atom at the Fermi level.", "The resistivity times λ is 9.23 × 10⁻¹⁶ Ω m² in the ab plane and 10.3 along c, with a harmonic mean of 9.56."]}, "run_times": {"this_property": ["r²SCAN single point with band energies, 2 runs (7 atoms, 384 k-points): 11 s (bands at 75 k-points) and 13 s (bands at 175 k-points) on 4 vCPUs (AMD EPYC).", "r²SCAN single point with band energies, 5 runs (7 atoms, 384 k-points): from 7 s (bands at 440 k-points) to 17 s (bands at 320 k-points) on 16 vCPUs, summing to 55 s.", "BoltzTraP2, band interpolation and Boltzmann transport, 4 runs (7 atoms, 6 bands): from 14 s (75 irreducible k-points) to 23 s (1,105 irreducible k-points) on 4 vCPUs (AMD EPYC), summing to 66 s.", "Together these used 21 vCPU-minutes."]}}